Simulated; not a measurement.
{"formula": "Rb2LiVO4", "space_group": "Cmc2_1", "property": "Raman spectrum", "method": {"name": "harmonic modes at Γ, from force constants, Born charges and Raman tensors by perturbation theory in r²SCAN, with Placzek's formula for a powder's areas at 532 nm and 300 K, off resonance", "program": "The DFT code, with our own scripts for the modes, their symmetries and their areas", "known_error": "In our tests on 40 insulators, half of 110 measured Raman lines were met within 1.4%, and nine in ten within 7%; the line of largest area was the one that is measured strongest in 8 of 10 crystals (whose spectra we took from memory), and no efficiency was set against a measured one."}, "notes": ["Strongest means of largest area. Widths aren't calculated, and a narrow line may stand taller.", "Only a few kinds of bond are examined in naming a mode's motion, so it may also stretch others.", "Stability away from Γ wasn't calculated.", "The remaining notes are on the crystal's structure and ground state.", "In a chromate or an alkali metal's vanadate, the gap in r²SCAN can be too wide, as four were by 15 to 23% in our tests."], "values": {"lines_allowed_by_symmetry": 45, "strongest_line_cm-1": 858, "strongest_line_percent_of_area": 30, "strongest_line_efficiency_1e-9_per_cm_per_sr": 75, "total_efficiency_1e-9_per_cm_per_sr": 250, "lines": [{"frequency_cm-1": 41, "symmetry": "A2", "area_percent_of_strongest": null, "kinetic_energy_and_motion": "Rb 71%, O 27%"}, {"frequency_cm-1": 60, "symmetry": "A1", "area_percent_of_strongest": 7, "kinetic_energy_and_motion": "Rb 91%"}, {"frequency_cm-1": 65, "symmetry": "A2", "area_percent_of_strongest": "<1", "kinetic_energy_and_motion": "Rb 47%, O 37%"}, {"frequency_cm-1": 74, "symmetry": "B2", "area_percent_of_strongest": "<1", "kinetic_energy_and_motion": "Rb 98%"}, {"frequency_cm-1": 75, "symmetry": "A1", "area_percent_of_strongest": 22, "kinetic_energy_and_motion": "Rb 97%"}, {"frequency_cm-1": 84, "symmetry": "B1", "area_percent_of_strongest": "<1", "kinetic_energy_and_motion": "Rb 58%, O 37%"}, {"frequency_cm-1": 87, "symmetry": "A1", "area_percent_of_strongest": 11, "kinetic_energy_and_motion": "Rb 99%"}, {"frequency_cm-1": 90, "symmetry": "B2", "area_percent_of_strongest": 1, "kinetic_energy_and_motion": "Rb 89%"}, {"frequency_cm-1": 92, "symmetry": "A2", "area_percent_of_strongest": 1, "kinetic_energy_and_motion": "Rb 51%, O 40%"}, {"frequency_cm-1": 94, "symmetry": "B1", "area_percent_of_strongest": 6, "kinetic_energy_and_motion": "Rb 59%, O 23%, V 15%"}, {"frequency_cm-1": 98, "symmetry": "B2", "area_percent_of_strongest": 2, "kinetic_energy_and_motion": "Rb 68%, O 20%"}, {"frequency_cm-1": 101, "symmetry": "B2", "area_percent_of_strongest": 1, "kinetic_energy_and_motion": "Rb 79%"}, {"frequency_cm-1": 110, "symmetry": "B1", "area_percent_of_strongest": 1, "kinetic_energy_and_motion": "O 85%; turns VO₄ groups"}, {"frequency_cm-1": 114, "symmetry": "A1", "area_percent_of_strongest": 3, "kinetic_energy_and_motion": "Rb 45%, O 31%, V 22%"}, {"frequency_cm-1": 119, "symmetry": "A2", "area_percent_of_strongest": "<1", "kinetic_energy_and_motion": "O 66%, Rb 29%; turns VO₄ groups"}, {"frequency_cm-1": 120, "symmetry": "B1", "area_percent_of_strongest": "<1", "kinetic_energy_and_motion": "O 84%; turns VO₄ groups"}, {"frequency_cm-1": 125, "symmetry": "A1", "area_percent_of_strongest": 1, "kinetic_energy_and_motion": "O 56%, V 37%; shifts VO₄ groups"}, {"frequency_cm-1": 153, "symmetry": "A2", "area_percent_of_strongest": 3, "kinetic_energy_and_motion": "O 77%, V 20%; turns VO₄ groups"}, {"frequency_cm-1": 169, "symmetry": "B2", "area_percent_of_strongest": 2, "kinetic_energy_and_motion": "O 54%, V 42%; shifts VO₄ groups"}, {"frequency_cm-1": 179, "symmetry": "A1", "area_percent_of_strongest": 2, "kinetic_energy_and_motion": "O 83%; turns VO₄ groups"}, {"frequency_cm-1": 201, "symmetry": "B2", "area_percent_of_strongest": 2, "kinetic_energy_and_motion": "O 89%; turns VO₄ groups"}, {"frequency_cm-1": 312, "symmetry": "A2", "area_percent_of_strongest": 38, "kinetic_energy_and_motion": "O 94%; bends VO₄ groups"}, {"frequency_cm-1": 317, "symmetry": "B1", "area_percent_of_strongest": 9, "kinetic_energy_and_motion": "O 95%; bends VO₄ groups"}, {"frequency_cm-1": 341, "symmetry": "A1", "area_percent_of_strongest": 16, "kinetic_energy_and_motion": "O 72%, Li 24%; bends VO₄ groups"}, {"frequency_cm-1": 342, "symmetry": "B2", "area_percent_of_strongest": 11, "kinetic_energy_and_motion": "Li 59%, O 33%"}, {"frequency_cm-1": 345, "symmetry": "A2", "area_percent_of_strongest": 8, "kinetic_energy_and_motion": "O 82%; bends VO₄ groups"}, {"frequency_cm-1": 359, "symmetry": "A1", "area_percent_of_strongest": 18, "kinetic_energy_and_motion": "O 56%, Li 39%; bends VO₄ groups"}, {"frequency_cm-1": 367, "symmetry": "A1", "area_percent_of_strongest": "<1", "kinetic_energy_and_motion": "O 50%, Li 32%, V 17%; bends VO₄ groups"}, {"frequency_cm-1": 367, "symmetry": "B2", "area_percent_of_strongest": 1, "kinetic_energy_and_motion": "O 78%, V 17%; bends VO₄ groups"}, {"frequency_cm-1": 375, "symmetry": "B1", "area_percent_of_strongest": 9, "kinetic_energy_and_motion": "O 80%, V 19%; bends VO₄ groups"}, {"frequency_cm-1": 383, "symmetry": "B2", "area_percent_of_strongest": 12, "kinetic_energy_and_motion": "O 62%, Li 35%; bends VO₄ groups"}, {"frequency_cm-1": 409, "symmetry": "A1", "area_percent_of_strongest": 4, "kinetic_energy_and_motion": "O 76%; bends VO₄ groups"}, {"frequency_cm-1": 411, "symmetry": "B2", "area_percent_of_strongest": 3, "kinetic_energy_and_motion": "O 83%, V 17%; bends VO₄ groups"}, {"frequency_cm-1": 505, "symmetry": "B1", "area_percent_of_strongest": "<1", "kinetic_energy_and_motion": "Li 88%"}, {"frequency_cm-1": 517, "symmetry": "A2", "area_percent_of_strongest": 3, "kinetic_energy_and_motion": "Li 81%"}, {"frequency_cm-1": 531, "symmetry": "B2", "area_percent_of_strongest": "<1", "kinetic_energy_and_motion": "Li 90%"}, {"frequency_cm-1": 538, "symmetry": "A1", "area_percent_of_strongest": "<1", "kinetic_energy_and_motion": "Li 77%, O 18%"}, {"frequency_cm-1": 810, "symmetry": "A1", "area_percent_of_strongest": 10, "kinetic_energy_and_motion": "O 65%, V 34%; stretches V–O antisymmetrically"}, {"frequency_cm-1": 819, "symmetry": "B2", "area_percent_of_strongest": 3, "kinetic_energy_and_motion": "O 69%, V 30%; stretches V–O antisymmetrically"}, {"frequency_cm-1": 821, "symmetry": "A1", "area_percent_of_strongest": 7, "kinetic_energy_and_motion": "O 66%, V 33%; stretches V–O antisymmetrically"}, {"frequency_cm-1": 823, "symmetry": "B1", "area_percent_of_strongest": 1, "kinetic_energy_and_motion": "O 66%, V 34%; stretches V–O antisymmetrically"}, {"frequency_cm-1": 830, "symmetry": "A2", "area_percent_of_strongest": 2, "kinetic_energy_and_motion": "O 65%, V 35%; stretches V–O antisymmetrically"}, {"frequency_cm-1": 851, "symmetry": "B2", "area_percent_of_strongest": 2, "kinetic_energy_and_motion": "O 83%, V 16%; stretches V–O"}, {"frequency_cm-1": 858, "symmetry": "A1", "area_percent_of_strongest": 100, "kinetic_energy_and_motion": "O 98%; stretches V–O symmetrically"}, {"frequency_cm-1": 889, "symmetry": "B2", "area_percent_of_strongest": 3, "kinetic_energy_and_motion": "O 77%, V 21%; stretches V–O"}], "optical_modes_by_where_symmetry_allows_them": {"Raman": "9A2", "Raman and infrared": "14A1 + 8B1 + 14B2"}, "mean_electronic_permittivity": 2.77}, "structure": {"cell": {"a": 5.859, "b": 11.684, "c": 7.878}, "sites": [["Rb", "4a", 0, 0.062, 0], ["Rb", "4a", 0, 0.3952, 0.1402], ["Li", "4a", 0, 0.2012, 0.4188], ["V", "4a", 0, 0.3091, 0.7008], ["O", "4a", 0, 0.1638, 0.6674], ["O", "4a", 0, 0.3656, 0.5002], ["O", "8b", 0.2385, 0.3535, 0.8074]], "relaxed_in": "r²SCAN", "starting_structure": "a measured one from the Crystallography Open Database"}, "ground_state": {"method": "r²SCAN", "program": "dft", "energy_above_hull_meV_per_atom": 0, "magnetic_order": "none"}, "notes_on_the_results": {"notes": ["Its lines under 50 cm⁻¹ aren't counted among the strongest, in the shares or in the efficiencies. They lie close to the laser's own line, and their areas go nearly as the inverse square of an unsure frequency. As calculated, and in percent of the strongest line above 50 cm⁻¹, the area is 21 at 41 cm⁻¹.", "In the vibration at 858 cm⁻¹, with the largest move of an atom taken as 0.1 Å, the first-order changes of length include +0.05 to +0.11 Å for V–O (1.71 to 1.72 Å long), −0.09 to +0.01 Å for Li–O (1.88 to 2.03 Å long, and changing most at 1.88) and −0.08 to 0.00 Å for Rb–O (2.86 to 3.25 Å long, and changing most at 3.25).", "For the three strongest lines above 50 cm⁻¹, the sites with at least 15% of the kinetic energy are: O3 (72%) in the A1 line at 858 cm⁻¹; O3 (43%), O2 (25%) and O1 (25%) in the A2 line at 312 cm⁻¹; Rb2 (63%) and Rb1 (34%) in the A1 line at 75 cm⁻¹. An element's sites are numbered in the structure's order.", "Polar modes are given at their transverse frequencies, with only the Raman area that is scattered within about 15 cm⁻¹ of those. Their longitudinal and oblique waves scatter at other frequencies, up to 907 cm⁻¹, and are left out of the lines, the total and the shares."]}, "run_times": {"this_property": ["r²SCAN DFPT Γ-point phonons, permittivity and Born charges with their ground state (16 atoms, 45 k-points, further k-points of its own for the field's response): 37 s on 16 vCPUs (AMD EPYC).", "r²SCAN DFPT Raman tensors and χ⁽²⁾ with their ground state (16 atoms, 18 k-points, 48-point k-mesh for the density and further k-points of its own for the field's response): 32 s on 16 vCPUs (AMD EPYC).", "Together these used 18 vCPU-minutes."]}}